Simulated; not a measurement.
{"material": "amorphous SiO₂/largely crystalline HfO₂ with an oxide layer of 50% Sn and 50% W, at 10.9×10¹⁴ cations/cm²", "family": "thinner and thicker dipole layers between amorphous silica and largely crystalline hafnia", "design": {"dopant": "W", "codopant": "Sn", "share": 50, "cations": 12}, "added_cations_1e14_per_cm2": {"Sn": 5.44, "W": 5.44}, "method": "Learned potentials made this structure. NEP89 quenched the two films, and PET-MAD relaxed them, and then, with every mass set to 25 u, melted the middle of the stack at 5000 K, held it at 3200 K for 4.5 ps, cooled it to 1400 K in 9 ps and then to 100 K, and relaxed it. r²SCAN at 500 eV (PAW, Γ point, dipole correction) then relaxed it for up to 12 steps, towards 0.12 eV/Å. Atoms tagged 0 stayed where the potentials put them, and those tagged 2 moved as one body. The undoped stacks' and crystalline oxides' values were calculated beforehand in the DFT code, with the same PAW files. A threshold shift is the vacuum step of a blank, which is the same stack with a layer of HfO₂, less this stack's. The blank's layer has as many cations as this one. What HSE06 adds to the blank is taken from a blank with eight. No cell was tested for whether bonds still join the silica to the hafnia.", "check_against_measurements": "At this dose the method failed its check. With La, Al and Y, mean shifts from the blank were 0.37 V off, where predicting no shift gives 0.29, though the three came out in the measured order. From the stack with no layer, which wasn't the check's zero, they were 0.20 V off. The measured values were interpolated or scaled from other doses, and the other elements and quantities are unchecked at this one. No measured shift was compared for Sn. No measured shift was compared for W.", "limits": "There is no silicon channel, gate metal or fixed charge, and the layer was put at the interface by hand. The potentials have no explicit long-range electrostatics. PET-MAD's energies favour large dipoles more than r²SCAN's do, so it probably exaggerates differences between layers. The slab's free faces can set its gap. The melt's height is fixed by an assumed volume for each oxide, which the added thickness mostly repeats.", "note": "This is one small glass. Its step scatters from glass to glass by 0.6 to 1.2 V, depending on the layer, so only the mean of many is a prediction. A state's shares are as the DFT code divides it among the atoms, and another division would give other shares.", "zero_of_the_shifts": "The blank only adds HfO₂ to HfO₂, which should shift nothing, yet its vacuum step lies 0.41 ± 0.05 V from that of the stack with no layer, for an unknown cause. So the zero of these shifts is unsure by about that much, and those from the blank were mostly more negative than the measured ones.", "threshold_shift_of_all_cells_V": {"mean": -0.424, "standard_error": 0.084, "cells": 115, "mean_from_the_stack_with_no_layer": -0.031}, "r2SCAN": {"vacuum_step_hafnia_less_silica_eV": -1.564, "slab_gap_eV": 2.049, "highest_filled_state_shares": {"O": 0.96, "Si": 0.0, "Hf": 0.04, "W": 0.0, "Sn": 0.0}, "lowest_empty_state_shares": {"O": 0.51, "Si": 0.0, "Hf": 0.02, "W": 0.09, "Sn": 0.38}, "threshold_shift_V": -0.24, "largest_force_left_eV_per_angstrom": 0.11, "dopants": {"Sn": {"effective_coordination_number": 4.97, "oxygen_bond_angstrom": 2.016, "share_of_its_oxygens_on_Si": 0.48, "share_of_its_oxygens_on_Hf": 0.15}, "W": {"effective_coordination_number": 4.57, "oxygen_bond_angstrom": 1.838, "share_of_its_oxygens_on_Si": 0.23, "share_of_its_oxygens_on_Hf": 0.37}}, "Si_O_Si_bridges": 38, "oxygens_on_one_Si": 20, "O_O_bonds": 0}, "structure_from_the_learned_potentials": {"cell_angstrom": [10.5, 10.5, 32.0], "elements": "O O Si O O O O Si O O O Si O O O Si O Si Si O O O O O O O Si O Si Si O O O Si O O Si O Si O Si O O O O Si O O Si O Si O O O O Si O O Si O O Si Si O O Si Si O Si Si O O O O Hf O O O O O O O O O Hf Hf O Hf Hf O O Hf O Hf O O O Hf O Hf Hf O O O O O O Hf Hf O O O Hf Hf O O Hf O Hf O O Hf O O O Hf O O O O Hf Hf O Hf O O O Hf O O O O Hf Hf O W O O O W O O Sn O O Sn O O W O O O Sn Sn O O O O Sn O W O O O O O O O O W O W O O Sn O", "tags": "100010011000011001001011001001101010111110011001111100111000010011110011221211122212221211122112112121212221221112121211222212211112221121112121111111111111111111111111111111111111111111", "positions_angstrom": [[6.488, 8.636, 10.013], [10.329, 9.98, 5.511], [3.38, 1.358, 6.214], [6.757, 5.049, 8.408], [0.742, 9.403, 10.013], [6.169, 8.656, 5.71], [4.841, 9.188, 7.893], [3.618, 8.682, 12.059], [5.538, 7.657, 16.604], [3.032, 5.545, 5.285], [8.821, 7.913, 5.586], [7.364, 7.682, 6.254], [7.902, 3.769, 6.438], [8.77, 7.128, 10.001], [5.151, 1.158, 9.992], [0.332, 0.782, 6.329], [10.494, 8.426, 7.619], [4.975, 2.095, 8.66], [10.331, 9.633, 8.708], [9.469, 2.91, 8.435], [9.052, 2.983, 12.493], [4.723, 3.605, 9.035], [4.618, 7.009, 9.018], [6.619, 2.208, 8.178], [10.488, 4.592, 6.73], [1.016, 7.548, 5.32], [1.639, 5.061, 10.619], [3.54, 8.05, 5.948], [9.413, 3.357, 6.874], [4.686, 8.766, 17.43], [4.097, 4.599, 13.335], [0.295, 0.471, 7.932], [1.303, 3.889, 11.73], [10.304, 8.426, 5.989], [3.218, 5.263, 10.591], [1.853, 0.997, 5.893], [0.594, 9.266, 11.614], [7.848, 1.36, 10.196], [6.429, 1.31, 10.997], [5.958, 5.42, 11.646], [0.971, 0.785, 13.575], [9.912, 2.078, 6.007], [6.963, 6.157, 5.95], [4.069, 7.155, 12.307], [0.956, 4.636, 9.218], [3.625, 4.202, 6.052], [1.872, 6.428, 7.451], [2.017, 8.77, 12.171], [7.896, 8.299, 9.302], [4.047, 9.118, 10.56], [7.958, 2.598, 9.127], [0.252, 0.238, 12.25], [3.558, 1.579, 7.821], [3.666, 2.724, 5.362], [6.396, 0.019, 11.989], [4.985, 8.524, 9.364], [2.429, 1.559, 13.3], [4.324, 0.111, 5.747], [2.386, 6.914, 5.967], [5.187, 4.408, 6.419], [7.48, 7.823, 7.853], [9.658, 6.819, 11.319], [4.714, 9.126, 6.291], [2.556, 3.998, 7.275], [9.891, 8.261, 12.049], [5.969, 6.343, 15.747], [4.912, 5.909, 12.869], [5.178, 5.008, 16.302], [6.7, 4.818, 6.796], [1.29, 4.928, 7.687], [0.673, 6.311, 11.077], [8.795, 9.636, 9.196], [6.363, 5.712, 26.65], [1.113, 8.466, 24.89], [1.053, 0.294, 18.955], [1.105, 5.738, 24.698], [0.083, 1.871, 14.424], [4.619, 2.14, 22.006], [4.769, 2.445, 17.455], [4.617, 8.468, 24.878], [4.616, 0.493, 24.693], [6.364, 0.462, 26.646], [0.824, 9.275, 17.654], [2.861, 5.713, 26.644], [9.866, 9.586, 25.187], [8.111, 1.749, 26.283], [2.891, 9.855, 23.021], [8.112, 6.998, 26.28], [8.59, 2.792, 20.567], [6.222, 4.596, 23.044], [7.536, 4.353, 20.965], [4.613, 1.751, 26.276], [4.612, 3.216, 24.887], [4.587, 0.334, 22.593], [9.661, 4.685, 23.064], [9.863, 8.151, 26.715], [6.992, 7.338, 21.737], [1.02, 5.047, 22.366], [6.361, 8.153, 26.702], [2.957, 6.595, 19.663], [4.613, 7.003, 26.271], [9.124, 3.52, 18.534], [6.361, 2.903, 26.711], [6.703, 4.658, 18.332], [1.109, 3.214, 24.887], [9.86, 5.709, 26.65], [8.119, 8.463, 24.89], [5.197, 8.013, 20.815], [9.858, 4.333, 25.18], [9.86, 2.901, 26.708], [10.006, 9.554, 23.018], [9.798, 1.17, 19.51], [7.888, 5.581, 22.446], [2.86, 4.334, 25.18], [8.288, 1.705, 22.138], [2.866, 8.152, 26.701], [4.889, 1.148, 19.161], [9.866, 0.46, 26.659], [0.285, 4.75, 19.104], [5.042, 10.101, 20.723], [2.86, 2.902, 26.707], [2.866, 9.585, 25.176], [8.118, 0.487, 24.702], [4.614, 5.738, 24.694], [3.419, 9.141, 16.491], [1.111, 1.749, 26.279], [2.867, 0.461, 26.644], [3.161, 7.952, 21.21], [7.126, 1.662, 19.262], [6.33, 9.842, 23.034], [4.67, 4.152, 21.814], [6.363, 4.334, 25.181], [8.109, 3.209, 24.887], [1.11, 7.0, 26.279], [4.639, 5.966, 20.766], [0.947, 9.569, 20.45], [8.11, 5.737, 24.698], [1.34, 8.826, 22.198], [3.591, 5.2, 18.331], [9.165, 6.505, 20.611], [1.108, 0.491, 24.698], [1.41, 10.061, 14.527], [6.37, 9.586, 25.176], [8.244, 10.39, 22.629], [4.136, 8.056, 18.822], [0.015, 7.655, 17.447], [7.872, 3.843, 10.238], [10.376, 3.76, 20.812], [10.383, 1.35, 17.005], [7.722, 4.119, 12.078], [8.752, 5.713, 12.115], [4.216, 9.622, 13.291], [8.256, 4.632, 16.993], [4.837, 3.368, 19.803], [2.902, 4.382, 22.855], [5.144, 5.309, 9.714], [9.788, 3.838, 15.771], [5.66, 6.471, 14.169], [5.004, 4.132, 17.998], [5.072, 0.772, 14.976], [9.558, 5.924, 17.908], [7.658, 2.612, 16.386], [8.636, 2.653, 14.516], [3.266, 10.42, 15.034], [2.33, 1.545, 16.146], [7.761, 0.89, 14.218], [5.398, 10.152, 17.913], [10.491, 7.445, 15.772], [2.523, 3.54, 13.165], [1.815, 3.883, 14.987], [1.013, 2.749, 16.183], [1.313, 6.68, 18.368], [2.891, 0.971, 19.169], [6.739, 8.91, 14.393], [7.28, 4.071, 13.897], [1.271, 3.622, 17.756], [7.555, 6.106, 15.947], [8.279, 9.467, 20.784], [8.978, 8.373, 18.385], [6.268, 10.432, 13.837], [0.84, 6.957, 22.237], [8.186, 7.878, 19.992], [6.565, 7.656, 19.285], [6.344, 2.66, 11.904], [8.58, 1.611, 17.893], [1.794, 5.168, 20.442]]}, "structure_after_r2SCAN": {"cell_angstrom": [10.5, 10.5, 32.0], "elements": "O O Si O O O O Si O O O Si O O O Si O Si Si O O O O O O O Si O Si Si O O O Si O O Si O Si O Si O O O O Si O O Si O Si O O O O Si O O Si O O Si Si O O Si Si O Si Si O O O O Hf O O O O O O O O O Hf Hf O Hf Hf O O Hf O Hf O O O Hf O Hf Hf O O O O O O Hf Hf O O O Hf Hf O O Hf O Hf O O Hf O O O Hf O O O O Hf Hf O Hf O O O Hf O O O O Hf Hf O W O O O W O O Sn O O Sn O O W O O O Sn Sn O O O O Sn O W O O O O O O O O W O W O O Sn O", "tags": "100010011000011001001011001001101010111110011001111100111000010011110011221211122212221211122112112121212221221112121211222212211112221121112121111111111111111111111111111111111111111111", "positions_angstrom": [[6.496, 8.626, 10.013], [10.329, 9.98, 5.511], [3.38, 1.358, 6.214], [6.757, 5.049, 8.408], [0.741, 9.389, 10.018], [6.169, 8.656, 5.71], [4.841, 9.188, 7.893], [3.663, 8.664, 12.081], [5.705, 7.626, 16.657], [3.032, 5.545, 5.285], [8.821, 7.913, 5.586], [7.364, 7.682, 6.254], [7.902, 3.769, 6.438], [8.773, 7.135, 10.019], [5.156, 1.17, 10.013], [0.332, 0.782, 6.329], [10.494, 8.426, 7.619], [4.975, 2.092, 8.667], [10.331, 9.633, 8.708], [9.469, 2.91, 8.435], [9.1, 2.967, 12.507], [4.723, 3.605, 9.035], [4.639, 6.99, 9.018], [6.62, 2.211, 8.186], [10.488, 4.592, 6.73], [1.016, 7.548, 5.32], [1.658, 5.056, 10.621], [3.54, 8.05, 5.948], [9.413, 3.357, 6.874], [4.856, 8.741, 17.482], [4.177, 4.575, 13.374], [0.295, 0.471, 7.932], [1.327, 3.9, 11.751], [10.304, 8.426, 5.989], [3.243, 5.258, 10.618], [1.853, 0.997, 5.893], [0.634, 9.241, 11.622], [7.86, 1.36, 10.19], [6.448, 1.316, 10.999], [6.003, 5.411, 11.673], [1.068, 0.771, 13.581], [9.912, 2.078, 6.007], [6.963, 6.157, 5.95], [4.139, 7.15, 12.373], [0.986, 4.615, 9.22], [3.625, 4.202, 6.052], [1.872, 6.428, 7.451], [2.059, 8.73, 12.172], [7.905, 8.296, 9.3], [4.072, 9.089, 10.573], [7.966, 2.601, 9.125], [0.318, 0.206, 12.283], [3.558, 1.579, 7.821], [3.666, 2.724, 5.362], [6.452, 0.025, 11.993], [4.997, 8.511, 9.36], [2.501, 1.567, 13.26], [4.324, 0.111, 5.747], [2.386, 6.914, 5.967], [5.187, 4.408, 6.419], [7.48, 7.823, 7.853], [9.677, 6.811, 11.322], [4.714, 9.126, 6.291], [2.556, 3.998, 7.275], [9.931, 8.239, 12.073], [6.103, 6.303, 15.794], [4.984, 5.898, 12.918], [5.326, 4.979, 16.388], [6.7, 4.818, 6.796], [1.29, 4.928, 7.687], [0.685, 6.304, 11.052], [8.794, 9.639, 9.192], [6.5, 5.702, 26.726], [1.25, 8.456, 24.965], [1.247, 0.267, 19.043], [1.242, 5.728, 24.774], [0.177, 1.839, 14.456], [4.798, 2.139, 22.126], [4.942, 2.426, 17.544], [4.754, 8.457, 24.954], [4.752, 0.482, 24.769], [6.5, 0.451, 26.721], [1.021, 9.256, 17.718], [2.998, 5.703, 26.72], [10.003, 9.575, 25.263], [8.248, 1.738, 26.358], [3.026, 9.859, 23.097], [8.249, 6.987, 26.356], [8.783, 2.768, 20.644], [6.381, 4.593, 23.114], [7.738, 4.327, 21.055], [4.75, 1.74, 26.352], [4.749, 3.206, 24.963], [4.726, 0.328, 22.677], [9.818, 4.681, 23.128], [10.0, 8.14, 26.79], [7.186, 7.34, 21.801], [1.184, 5.017, 22.432], [6.498, 8.143, 26.777], [3.127, 6.596, 19.779], [4.75, 6.992, 26.347], [9.302, 3.519, 18.594], [6.498, 2.892, 26.787], [6.894, 4.642, 18.402], [1.246, 3.203, 24.962], [9.997, 5.698, 26.726], [8.256, 8.452, 24.965], [5.382, 8.018, 20.88], [9.995, 4.322, 25.256], [9.996, 2.89, 26.783], [10.138, 9.511, 23.092], [10.014, 1.169, 19.56], [8.055, 5.57, 22.527], [2.996, 4.324, 25.256], [8.534, 1.684, 22.223], [3.003, 8.142, 26.777], [5.086, 1.113, 19.23], [10.003, 0.45, 26.735], [0.472, 4.741, 19.163], [5.211, 10.111, 20.786], [2.997, 2.892, 26.783], [3.003, 9.575, 25.252], [8.255, 0.476, 24.778], [4.751, 5.727, 24.77], [3.598, 9.128, 16.525], [1.248, 1.739, 26.355], [3.004, 0.451, 26.719], [3.365, 7.967, 21.295], [7.329, 1.634, 19.33], [6.467, 9.833, 23.101], [4.832, 4.15, 21.9], [6.5, 4.324, 25.257], [8.246, 3.199, 24.963], [1.247, 6.989, 26.354], [4.818, 5.969, 20.863], [1.116, 9.549, 20.535], [8.247, 5.727, 24.774], [1.483, 8.819, 22.299], [3.79, 5.192, 18.456], [9.364, 6.503, 20.673], [1.245, 0.48, 24.774], [1.529, 10.057, 14.539], [6.506, 9.575, 25.252], [8.392, 10.376, 22.713], [4.309, 8.042, 18.881], [0.214, 7.637, 17.516], [7.914, 3.842, 10.255], [10.566, 3.733, 20.864], [10.538, 1.345, 17.028], [7.76, 4.104, 12.097], [8.788, 5.696, 12.13], [4.268, 9.621, 13.298], [8.432, 4.62, 17.049], [5.04, 3.348, 19.897], [3.06, 4.363, 22.936], [5.167, 5.298, 9.733], [9.921, 3.834, 15.784], [5.755, 6.425, 14.223], [5.188, 4.113, 18.09], [5.158, 0.782, 14.972], [9.747, 5.908, 17.939], [7.837, 2.587, 16.452], [8.744, 2.65, 14.542], [3.373, 10.395, 15.067], [2.472, 1.539, 16.139], [7.842, 0.894, 14.245], [5.569, 10.125, 17.968], [10.69, 7.436, 15.839], [2.597, 3.544, 13.133], [1.905, 3.868, 14.964], [1.146, 2.741, 16.195], [1.499, 6.662, 18.456], [3.08, 0.948, 19.256], [6.799, 8.909, 14.382], [7.364, 4.031, 13.924], [1.425, 3.625, 17.758], [7.693, 6.054, 15.972], [8.448, 9.476, 20.85], [9.182, 8.352, 18.458], [6.353, 10.446, 13.839], [1.051, 6.936, 22.286], [8.374, 7.876, 20.069], [6.757, 7.65, 19.352], [6.373, 2.655, 11.921], [8.778, 1.608, 17.956], [1.97, 5.143, 20.508]]}, "run_times": ["melt and quench of 2 cells with the learned potential PET-MAD, 64 runs (186 atoms): 2,515 to 9,291 s each on 4 vCPUs (AMD EPYC, Intel Xeon).", "r²SCAN relaxation, 127 runs (186 atoms): 167 to 864 s each on 16 vCPUs (AMD EPYC, Intel Xeon).", "HSE06 single point, 4 runs (186 atoms): 613 to 890 s each on 16 vCPUs (AMD EPYC)."]}